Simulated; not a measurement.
{"formula": "Sc2Pd8P", "space_group": "Immm", "property": "optical response and colour of a metal", "method": {"name": "r²SCAN", "program": "dft", "known_error": "In our tests on 21 metals, its reflectance near 633 nm missed the measured one by 4 percentage points in the median, but by 19 to 28 in copper, TiN and AuAl₂, and in an earlier test by 38 in VN."}, "notes": ["The spectrum is that of independent particles, without local fields or spin–orbit coupling. The free electrons' damping isn't calculated, but taken as 0.1 eV. The transitions between bands are smeared by 0.1 eV, and their lifetimes, which would smooth peaks and dips, are left out.", "A reflectance is a flat surface's at normal incidence, and the colour is that of its mirror reflection in daylight. They and ε are means over polarisations. The film is free-standing and has that mean ε, and the sunlight is AM1.5G. The sphere is far smaller than the wavelength, and a value for a range is a mean over photon energy.", "The lowest plasmon is taken as the first energy at which ε₁ rises through zero with an ε₂ under 2, or under 5 if that zero is sharp. The strongest peak of energy loss can lie far higher. Over 8 eV ε₁ often grazes zero, so the plasmon can be many eV wide, and another zero could have counted. Its energy hasn't been tested against measurement."], "structure": {"cell": {"a": 4.522, "b": 5.647, "c": 13.53}, "sites": [["Sc", "4i", 0, 0, 0.1884], ["Pd", "4g", 0, 0.2539, 0], ["Pd", "4j", 0.5, 0, 0.3102], ["Pd", "8l", 0, 0.2557, 0.3701], ["P", "2c", 0.5, 0.5, 0]], "relaxed_in": "r²SCAN", "starting_structure": "a calculated one from the Alexandria database"}, "values": {"unscreened_plasma_energy_of_free_electrons_eV": 3.24, "least_unscreened_plasma_energy_over_polarisations_eV": 2.52, "polarisation_of_plasmon_and_onset": "along a", "lowest_plasmon_eV": 9.32, "interband_onset_eV": null, "reflectance_percent": {"450 nm": 48, "550 nm": 50, "633 nm": 48, "650 nm": 48}, "permittivity_at_633_nm": {"ε1": 8.0, "ε2": 19}, "interband_ε2": {"0.5 eV": 54, "0.75 eV": 31, "1 eV": 25, "1.25 eV": 24, "1.5 eV": 19, "2 eV": 19, "3 eV": 18, "5 eV": 11}, "colour_CIELAB": {"L*": 76, "a*": -1, "b*": 1, "C*": 1}, "sunlight_absorbed_by_an_opaque_piece_percent": 46, "daylight_through_a_10_nm_film_percent": 22, "width_of_hyperbolic_range_eV": 0.0, "absorption_of_a_small_sphere_in_water_um2_per_um3": {"400 to 700 nm": 13, "700 to 1350 nm": 5.5}, "mean_interband_ε2_from_800_to_2500_nm": 28}, "ground_state": {"method": "r²SCAN", "program": "dft", "energy_above_hull_meV_per_atom": 84, "magnetic_order": "none"}, "notes_on_the_results": {"notes": ["The free electrons' plasma energy is 3.24 eV (3.8 along a, 3.3 along b and 2.5 along c). The plasmon is given for light polarised along a, where the crystal conducts best. That polarisation's ε₁ first rises through zero at 1.89 eV, but with an ε₂ of 12 that is too damped to count as a plasmon. The lowest zero that is sharp, or has little loss, is the plasmon at 9.32 eV.", "For light polarised along a, the ε₂ of the transitions between bands is already over 1 at 0.3 eV, the lowest energy that is looked at, so no onset is given. A clear window, in which it stays under 1 just above the plasmon, is looked for only where the plasmon lies under 5 eV.", "At 633 nm, depending on the polarisation, it reflects 44% along a, 49% along b and 52% along c, a contrast of 8 points.", "The absorption of a small sphere of it in water has no strong, clear peak between 0.5 and 5 eV, but rises to 49 μm² per μm³ by 5 eV. The sphere's plasmon needs ε₁ near −3.5 and a small ε₂.", "From 2.58 eV to 4.13 eV, ε₁ is negative for one polarisation and positive for another, and that is the widest of several such stretches. But to count as hyperbolic it has to be larger in size than ε₂ in both, and no such range is 0.05 eV wide. Within that stretch it comes nearest at 3.21 eV, where ε is 3.0 + 14i along a, −2.3 + 16i along b and −3.4 + 16i along c."]}, "run_times": {"this_property": ["r²SCAN single point with independent-particle optics (11 atoms, 432 k-points, 189 bands, k·p interpolation between the k-points): 3.8 min on 4 vCPUs (Intel Xeon)."]}}